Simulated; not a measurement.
{"subject": "A step of wet etching: the Ti–O bond of Ti(OH)F₂–OTi(OH)₃, attacked in water by HCl, with 3 further water molecules", "context": "The cluster is a free molecule that stands for one site of TiO₂, with no lattice to hold it. A metal starts with at most four neighbours here, fewer than it has in many solids, and so may react far more easily than its film. Its levels include its uptake of water, which is taken to be fast, so they aren't like for like with a nonmetal's. It can take up only the case's own few waters, which it shares with any second metal, so it may still have too few. The etchant is met in hydrochloric acid and the SC-2 clean. Clusters and etchants are crossed systematically, so this needn't be a workable etch, and one step's rate isn't a film's etch rate.", "cluster_smiles": "[OH][Ti]([OH])([OH])[O:2][Ti:1]([OH])([F])[F]", "etchant_smiles": "[ClH:3]", "numbered_atoms": "1 is the centre, 2 leaves it, and 3 or an atom like it attacks. Protons on N, O, S and halogens are free to move, so the names are of the starting forms.", "total_charge": 0, "method": {"search": "A learned potential (OrbMol-v2), with a correction for the solvent that we fitted to DFT, searched at random for the complexes, intermediates and saddles, with protons passing directly or by way of the other molecules. It kept only paths on which the named etchant breaks the named bond, though a water may bind the centre too, and which leave the cluster's other bonds whole. So an attack by another of the molecules, on another bond or on a capping group may be faster. It also left out structures with a further bridge to a metal, which can be much lower. Most of that search ran on a quicker network that we taught to copy the potential, which then refined the lowest. A second search tried more of the waters on each metal, and other ways of sharing them and their protons, at the minima and saddles of the likelier paths, and a third did so again at those that then seemed to decide the barrier. DFT converged those that seemed clearly lower, and ωB97M-V chose among them. B3LYP-D4 binds each of a metal's ligands about 10 kJ/mol more weakly than ωB97M-V. That, and its liking for H₃O⁺, were then allowed for in choosing those forms, the paths and the side wells. All structures are closed shells, so no path by way of radicals, or of the solid's own electrons and holes, was searched.", "structures_and_vibrations": "B3LYP-D4 in PySCF, in a C-PCM continuum of water with SMD's radii (but at least 2 Å for metals), then converged the lowest candidates, followed each saddle downhill to both its ends by relaxations in short steps, and gave the vibrations, by differences of its forces. Its basis is def2-SVP on H to F, and def2-TZVP on heavier atoms without the main groups' f functions, with diffuse functions on N, chalcogens and halogens. Every structure, vibration and energy here is from DFT or beyond. ", "energies": "Final energies are single points by PySCF, in the def2-TZVPD basis with density fitting, in SMD's continuum of water at 25 °C, with SMD18's radii for Br and I and at least 2 Å for each metal. Elements past Kr have def2's scalar-relativistic core potentials, and there is no other relativity, no spin–orbit coupling and no counterpoise correction. The second continuum is C-PCM, with 1.2 times the van der Waals radii (1.32 Å for H, and at least 2.4 Å for metals) and no surface tensions. The values in a vacuum are on the same structures. There most ions with two or more negative charges don't bind their last electrons, which only the basis holds in. CCSD(T) is a composite estimate of its basis limit in a vacuum, with ωB97M-V's solvation energy added: Hartree–Fock in quadruple zeta, MP2's correlation extrapolated from triple and quadruple zeta (both by PySCF), and Psi4's DLPNO-CCSD(T) less its local MP2 in triple zeta, with its normal cut-offs, but for a tight one on pairs and looser ones on triples. The bases are jun-cc-pV(n+d)Z for H, B to F and Al to Cl, cc-pwCVnZ for the d block, and aug-cc-pwCVnZ less its highest diffuse shell for the heavier p block, with core potentials from Cu on. The d block's outer cores and the heavier p block's d shells are correlated, and other cores are frozen. On 14 small reactions of ours, the local approximation was 0.014 eV (0.6% of their mean size) from canonical CCSD(T) on average, and at most 0.04 eV (3%), and bound every complex a little too weakly.", "charges_and_bond_orders": "Charges, Wiberg's bond orders (both in intrinsic atomic orbitals) and frontier levels are ωB97M-V's in SMD. Atoms are numbered by their lines in that point's own structure, and angles are in degrees.", "free_energies": "A free energy adds to each method's energy the zero-point and thermal terms of a rigid rotor and harmonic oscillator, with Grimme's free-rotor entropy for soft modes, at 1 mol/L. Each state is the lowest arrangement that was found for it, with no symmetry number or entropy of conformers, so values are for one bond. Changes of conformer and of hydrogen bonds, the moves of protons away from an intermediate's centre or within the reactants' and products' complexes, and a metal's uptake of water are all taken to be fast.", "barriers_and_rates": "The barrier is the largest rise in free energy along the path, from the separate reactants, their complex, or any intermediate that is reached before that rise's top. B3LYP-D4, with estimated thermal terms, judges which minima off the path are so reached. But where such a minimum seemed deep enough to raise the barrier, and its way in lay within about 30 kJ/mol of that top, ωB97M-V at 25 °C settles it for all methods. Every method's barrier is along the path that is lowest by ωB97M-V, which needn't be its own lowest. Rates are Eyring's, with no tunnelling or recrossing. The continuum is that of pure water at 25 °C at every temperature, which is a rough stand-in for a hot or concentrated bath, and its own entropy is counted in the energy. Bringing molecules together costs a gas's entropy here, so a barrier from the separate reactants probably grows too fast with temperature, by roughly 15 kJ/mol in 100 K, and these rates give no reliable activation energy."}, "known_errors": "These calculations missed their check against measurements, in every method. On 31 measured rates of molecules in water, ωB97M-V's barriers are 13 kJ/mol (17%) off on average, which is over a hundredfold in rate. It orders 49 of 53 clearly different pairs of molecules' rates rightly, but its differences are about as far off as the measured ones are large. Against 19 etch rates of Si, Ge and their compounds, each taken as one site's barrier, it's 27 kJ/mol (30%) off, and orders only 16 of 21 clear pairs rightly, so it doesn't predict selectivities. Its 22 activation energies are 30 kJ/mol (51%) too low on average. No molecule tested an oxidation, fluoride's attack on Si, or any bond of Si or Ge but Si–O, and nothing tested HfO₂, ZrO₂, a low-k film or any III–V compound but AlN. For metals, ωB97M-V's barriers are 15 kJ/mol (29%) too low on average for eight exchanges on dissolved Al and Ga. Against nine etch rates of metals' oxides they are 44 (54%) too low, and order only 8 of 14 clear pairs rightly. In our own tests, three new searches in place of the one, with an earlier and less thorough way of following them up, moved 102 barriers by 4 kJ/mol (6%) on average, 13 of them by over 10, and by at most 26. Converging and vibrating the structures again in a triple-zeta basis on every atom moved 21 smaller cases' barriers by 1.2 kJ/mol (1.4%) on average, and by at most 4. The forces leave out the grid's response. Adding it, on a finer grid, moved 34 structures' free energies by 0.3 kJ/mol on average (0.4% of a typical barrier), and by at most 3.", "separate_reactants": {"about": "The zero of every level is the cluster alone at 1 mol/L, and the etchant together with its waters at 1 mol/L, each in the continuum. That leaves out the coming together of Cl⁻ and H₃O⁺ from a dilute bath, whose free energy is +22 kJ/mol by ωB97M-V at 1 mol/L, from three waters round each. Its metal has taken up no more water there, so the other levels include any that it then binds.", "cluster": {"centre": "Ti6", "centre's_charge": 1.63, "centre's_neighbours": [{"atoms": "Ti6–O5", "group": "O(Ti), which leaves", "length_ang": 1.766, "bond_order": 1.11, "charge": -0.73, "hydrogen_bonds_accepted": 0}, {"atoms": "Ti6–O7", "group": "OH", "length_ang": 1.796, "bond_order": 1.04, "charge": -0.77, "hydrogen_bonds_accepted": 0, "angle_from_the_leaving_atom": 105}, {"atoms": "Ti6–F8", "group": "F", "length_ang": 1.804, "bond_order": 0.77, "charge": -0.52, "hydrogen_bonds_accepted": 0, "angle_from_the_leaving_atom": 111}, {"atoms": "Ti6–F9", "group": "F", "length_ang": 1.804, "bond_order": 0.77, "charge": -0.52, "hydrogen_bonds_accepted": 0, "angle_from_the_leaving_atom": 110}], "highest_filled_eV": -11.644, "lowest_empty_eV": 0.278}, "etchant_with_its_waters": {"molecules": "Cl⁻ + H₃O⁺ + 2 H₂O", "highest_filled_eV": -9.665}}, "mechanism": "binding first: the metal takes a new group, beside its waters or in place of one, and the bond breaks afterwards", "lowest_path_found": [{"point": "the reactants' complex", "molecules": "Ti₂H₉O₇F₂⁺ + Cl⁻ + H₂O", "free_energy_at_25_C_kJ_per_mol": {"ωB97M-V": -43.7, "PBE0-D3(BJ)": -31.4, "r²SCAN-D4": -38.9, "LC-ωPBE-D3(BJ)": -36.5, "ωB97M-V in C-PCM": -50.4}, "energy_without_thermal_terms_by_ωB97M-V_kJ_per_mol": -109.0, "centre": "Ti6", "centre's_charge": 1.58, "centre's_neighbours": [{"atoms": "Ti6–O5", "group": "O(Ti), which leaves", "length_ang": 1.766, "bond_order": 1.18, "charge": -0.68, "hydrogen_bonds_accepted": 0}, {"atoms": "Ti6–O7", "group": "OH₂", "length_ang": 2.094, "bond_order": 0.38, "charge": -0.73, "hydrogen_bonds_accepted": 0, "angle_from_the_leaving_atom": 93}, {"atoms": "Ti6–F8", "group": "F", "length_ang": 1.815, "bond_order": 0.78, "charge": -0.5, "hydrogen_bonds_accepted": 0, "angle_from_the_leaving_atom": 104}, {"atoms": "Ti6–F9", "group": "F", "length_ang": 1.814, "bond_order": 0.78, "charge": -0.5, "hydrogen_bonds_accepted": 0, "angle_from_the_leaving_atom": 100}, {"atoms": "Ti6–O11", "group": "OH₂", "length_ang": 2.209, "bond_order": 0.26, "charge": -0.71, "hydrogen_bonds_accepted": 0, "angle_from_the_leaving_atom": 167}, {"atoms": "Ti6–O12", "group": "OH₂", "length_ang": 2.113, "bond_order": 0.35, "charge": -0.7, "hydrogen_bonds_accepted": 0, "angle_from_the_leaving_atom": 91}]}, {"point": "saddle 1", "what": "Between the two ends of its descents, Ti6–Cl10 forms.", "unstable_mode_per_cm": "21i", "that_mode_mostly_changes": ["Ti6–Cl10"], "free_energy_at_25_C_kJ_per_mol": {"ωB97M-V": -4.7, "PBE0-D3(BJ)": 21.0, "r²SCAN-D4": 8.9, "LC-ωPBE-D3(BJ)": 2.7, "ωB97M-V in C-PCM": -10.2}, "energy_without_thermal_terms_by_ωB97M-V_kJ_per_mol": -80.3, "centre": "Ti6", "centre's_charge": 1.47, "centre's_neighbours": [{"atoms": "Ti6–O5", "group": "OH(Ti), which leaves", "length_ang": 2.046, "bond_order": 0.42, "charge": -0.77, "hydrogen_bonds_accepted": 0}, {"atoms": "Ti6–O7", "group": "O", "length_ang": 1.661, "bond_order": 1.75, "charge": -0.7, "hydrogen_bonds_accepted": 1, "angle_from_the_leaving_atom": 101}, {"atoms": "Ti6–F8", "group": "F", "length_ang": 1.854, "bond_order": 0.67, "charge": -0.58, "hydrogen_bonds_accepted": 0, "angle_from_the_leaving_atom": 149}, {"atoms": "Ti6–F9", "group": "F", "length_ang": 1.847, "bond_order": 0.69, "charge": -0.57, "hydrogen_bonds_accepted": 0, "angle_from_the_leaving_atom": 91}, {"atoms": "Ti6–Cl10", "group": "Cl", "length_ang": 3.339, "bond_order": 0.08, "charge": -0.77, "hydrogen_bonds_accepted": 2, "angle_from_the_leaving_atom": 62}, {"atoms": "Ti6–O12", "group": "OH₂", "length_ang": 2.208, "bond_order": 0.26, "charge": -0.7, "hydrogen_bonds_accepted": 1, "angle_from_the_leaving_atom": 78}]}, {"point": "intermediate 1", "what": "an intermediate with the bond whole, and a new group other than water on the metal", "molecules": "Ti₂H₁₁O₈ClF₂", "free_energy_at_25_C_kJ_per_mol": {"ωB97M-V": -29.8, "PBE0-D3(BJ)": 2.6, "r²SCAN-D4": -12.3, "LC-ωPBE-D3(BJ)": -19.3, "ωB97M-V in C-PCM": -37.9}, "energy_without_thermal_terms_by_ωB97M-V_kJ_per_mol": -100.6, "centre": "Ti6", "centre's_charge": 1.48, "centre's_neighbours": [{"atoms": "Ti6–O5", "group": "OH(Ti), which leaves", "length_ang": 2.04, "bond_order": 0.46, "charge": -0.78, "hydrogen_bonds_accepted": 0}, {"atoms": "Ti6–F8", "group": "F", "length_ang": 1.884, "bond_order": 0.61, "charge": -0.55, "hydrogen_bonds_accepted": 1, "angle_from_the_leaving_atom": 87}, {"atoms": "Ti6–F9", "group": "F", "length_ang": 1.835, "bond_order": 0.74, "charge": -0.53, "hydrogen_bonds_accepted": 0, "angle_from_the_leaving_atom": 87}, {"atoms": "Ti6–Cl10", "group": "Cl", "length_ang": 2.364, "bond_order": 0.71, "charge": -0.52, "hydrogen_bonds_accepted": 0, "angle_from_the_leaving_atom": 165}, {"atoms": "Ti6–O12", "group": "OH", "length_ang": 1.814, "bond_order": 1.07, "charge": -0.72, "hydrogen_bonds_accepted": 0, "angle_from_the_leaving_atom": 96}, {"atoms": "Ti6–O13", "group": "OH₂", "length_ang": 2.192, "bond_order": 0.29, "charge": -0.74, "hydrogen_bonds_accepted": 0, "angle_from_the_leaving_atom": 82}]}, {"point": "saddle 2", "what": "Between the two ends of its descents, Ti6–O5 breaks.", "unstable_mode_per_cm": "58i", "that_mode_mostly_changes": ["O5–Ti6"], "free_energy_at_25_C_kJ_per_mol": {"ωB97M-V": -5.8, "PBE0-D3(BJ)": 18.9, "r²SCAN-D4": 1.9, "LC-ωPBE-D3(BJ)": 6.2, "ωB97M-V in C-PCM": -18.7}, "energy_without_thermal_terms_by_ωB97M-V_kJ_per_mol": -70.2, "centre": "Ti6", "centre's_charge": 1.5, "centre's_neighbours": [{"atoms": "Ti6–O5", "group": "OH(Ti), which leaves", "length_ang": 3.089, "bond_order": 0.04, "charge": -0.77, "hydrogen_bonds_accepted": 0}, {"atoms": "Ti6–O7", "group": "OH", "length_ang": 1.889, "bond_order": 0.76, "charge": -0.79, "hydrogen_bonds_accepted": 1, "angle_from_the_leaving_atom": 76}, {"atoms": "Ti6–F8", "group": "F", "length_ang": 1.831, "bond_order": 0.74, "charge": -0.54, "hydrogen_bonds_accepted": 0, "angle_from_the_leaving_atom": 80}, {"atoms": "Ti6–F9", "group": "F", "length_ang": 1.879, "bond_order": 0.61, "charge": -0.54, "hydrogen_bonds_accepted": 1, "angle_from_the_leaving_atom": 82}, {"atoms": "Ti6–Cl10", "group": "Cl", "length_ang": 2.4, "bond_order": 0.61, "charge": -0.55, "hydrogen_bonds_accepted": 1, "angle_from_the_leaving_atom": 69}, {"atoms": "Ti6–O12", "group": "OH", "length_ang": 1.794, "bond_order": 1.09, "charge": -0.72, "hydrogen_bonds_accepted": 0, "angle_from_the_leaving_atom": 175}]}, {"point": "the products' complex", "molecules": "TiH₉O₆⁺ + TiH₂O₂ClF₂⁻", "free_energy_at_25_C_kJ_per_mol": {"ωB97M-V": -28.2, "PBE0-D3(BJ)": -4.8, "r²SCAN-D4": -16.9, "LC-ωPBE-D3(BJ)": -21.2, "ωB97M-V in C-PCM": -37.6}, "energy_without_thermal_terms_by_ωB97M-V_kJ_per_mol": -95.3, "centre": "Ti6", "centre's_charge": 1.42, "centre's_neighbours": [{"atoms": "Ti6–O5", "group": "OH₂(Ti), which leaves", "length_ang": 3.806, "bond_order": 0, "charge": -0.71, "hydrogen_bonds_accepted": 0}, {"atoms": "Ti6–O7", "group": "OH₂", "length_ang": 2.123, "bond_order": 0.33, "charge": -0.73, "hydrogen_bonds_accepted": 0}, {"atoms": "Ti6–F8", "group": "F", "length_ang": 1.85, "bond_order": 0.69, "charge": -0.57, "hydrogen_bonds_accepted": 0}, {"atoms": "Ti6–F9", "group": "F", "length_ang": 1.901, "bond_order": 0.54, "charge": -0.57, "hydrogen_bonds_accepted": 1}, {"atoms": "Ti6–Cl10", "group": "Cl", "length_ang": 2.382, "bond_order": 0.63, "charge": -0.58, "hydrogen_bonds_accepted": 0}, {"atoms": "Ti6–O12", "group": "O", "length_ang": 1.66, "bond_order": 1.75, "charge": -0.71, "hydrogen_bonds_accepted": 1}]}], "rates": [{"celsius": 25, "log10_of_the_rate_per_second_with_1_mol_per_L_of_etchant_with_its_parts_together": {"ωB97M-V": 4.6, "PBE0-D3(BJ)": 3.6, "r²SCAN-D4": 3.6, "LC-ωPBE-D3(BJ)": 4.9, "ωB97M-V in C-PCM": 3.2}}, {"celsius": 80, "log10_of_the_rate_per_second_with_1_mol_per_L_of_etchant_with_its_parts_together": {"ωB97M-V": 5.7, "PBE0-D3(BJ)": 4.9, "r²SCAN-D4": 4.8, "LC-ωPBE-D3(BJ)": 6.1, "ωB97M-V in C-PCM": 4.5}}], "another_path": {"mechanism": "binding first: the metal takes a new group, beside its waters or in place of one, and the bond breaks afterwards", "points": ["the reactants' complex", {"point": "saddle 3", "what": "Between the two ends of its descents, Ti6–Cl10 forms.", "unstable_mode_per_cm": "130i", "that_mode_mostly_changes": ["Ti6–Cl10"], "free_energy_at_25_C_kJ_per_mol": {"ωB97M-V": -29.5, "PBE0-D3(BJ)": -1.4, "r²SCAN-D4": -20.3, "LC-ωPBE-D3(BJ)": -15.7, "ωB97M-V in C-PCM": -46.8}, "energy_without_thermal_terms_by_ωB97M-V_kJ_per_mol": -100.2, "centre": "Ti6", "centre's_charge": 1.54, "centre's_neighbours": [{"atoms": "Ti6–O5", "group": "O(Ti), which leaves", "length_ang": 1.881, "bond_order": 0.74, "charge": -0.69, "hydrogen_bonds_accepted": 0}, {"atoms": "Ti6–O1", "group": "OH₂", "length_ang": 2.232, "bond_order": 0.27, "charge": -0.72, "hydrogen_bonds_accepted": 0, "angle_from_the_leaving_atom": 79}, {"atoms": "Ti6–F8", "group": "F", "length_ang": 1.817, "bond_order": 0.78, "charge": -0.51, "hydrogen_bonds_accepted": 0, "angle_from_the_leaving_atom": 97}, {"atoms": "Ti6–F9", "group": "F", "length_ang": 1.809, "bond_order": 0.79, "charge": -0.5, "hydrogen_bonds_accepted": 0, "angle_from_the_leaving_atom": 101}, {"atoms": "Ti6–Cl10", "group": "Cl", "length_ang": 2.88, "bond_order": 0.25, "charge": -0.69, "hydrogen_bonds_accepted": 2, "angle_from_the_leaving_atom": 78}, {"atoms": "Ti6–O12", "group": "OH", "length_ang": 1.828, "bond_order": 0.98, "charge": -0.77, "hydrogen_bonds_accepted": 0, "angle_from_the_leaving_atom": 151}]}, {"point": "intermediate 2", "what": "an intermediate with the bond whole, and a new group other than water on the metal", "molecules": "Ti₂H₁₁O₈ClF₂", "free_energy_at_25_C_kJ_per_mol": {"ωB97M-V": -51.4, "PBE0-D3(BJ)": -25.2, "r²SCAN-D4": -43.7, "LC-ωPBE-D3(BJ)": -38.9, "ωB97M-V in C-PCM": -65.2}, "energy_without_thermal_terms_by_ωB97M-V_kJ_per_mol": -117.4, "centre": "Ti6", "centre's_charge": 1.48, "centre's_neighbours": [{"atoms": "Ti6–O5", "group": "O(Ti), which leaves", "length_ang": 1.799, "bond_order": 1.04, "charge": -0.67, "hydrogen_bonds_accepted": 0}, {"atoms": "Ti6–O7", "group": "OH", "length_ang": 1.909, "bond_order": 0.74, "charge": -0.81, "hydrogen_bonds_accepted": 1, "angle_from_the_leaving_atom": 97}, {"atoms": "Ti6–F8", "group": "F", "length_ang": 1.856, "bond_order": 0.69, "charge": -0.56, "hydrogen_bonds_accepted": 0, "angle_from_the_leaving_atom": 101}, {"atoms": "Ti6–F9", "group": "F", "length_ang": 1.841, "bond_order": 0.71, "charge": -0.54, "hydrogen_bonds_accepted": 0, "angle_from_the_leaving_atom": 97}, {"atoms": "Ti6–Cl10", "group": "Cl", "length_ang": 2.541, "bond_order": 0.44, "charge": -0.62, "hydrogen_bonds_accepted": 1, "angle_from_the_leaving_atom": 92}, {"atoms": "Ti6–O12", "group": "OH₂", "length_ang": 2.26, "bond_order": 0.23, "charge": -0.72, "hydrogen_bonds_accepted": 0, "angle_from_the_leaving_atom": 176}], "imaginary_modes_counted_as_real_per_cm": ["36i"]}, {"point": "saddle 4", "what": "Between the two ends of its descents, Ti6–O5 breaks.", "unstable_mode_per_cm": "59i", "that_mode_mostly_changes": ["O5–Ti6"], "free_energy_at_25_C_kJ_per_mol": {"ωB97M-V": -4.1, "PBE0-D3(BJ)": 28.8, "r²SCAN-D4": 17.8, "LC-ωPBE-D3(BJ)": 2.1, "ωB97M-V in C-PCM": -5.7}, "energy_without_thermal_terms_by_ωB97M-V_kJ_per_mol": -81.8, "centre": "Ti6", "centre's_charge": 1.36, "centre's_neighbours": [{"atoms": "Ti6–O5", "group": "O(Ti), which leaves", "length_ang": 2.829, "bond_order": 0.07, "charge": -0.64, "hydrogen_bonds_accepted": 1}, {"atoms": "Ti6–O7", "group": "OH₂", "length_ang": 2.147, "bond_order": 0.31, "charge": -0.71, "hydrogen_bonds_accepted": 0, "angle_from_the_leaving_atom": 63}, {"atoms": "Ti6–F8", "group": "F", "length_ang": 1.898, "bond_order": 0.56, "charge": -0.57, "hydrogen_bonds_accepted": 1, "angle_from_the_leaving_atom": 89}, {"atoms": "Ti6–F9", "group": "F", "length_ang": 1.922, "bond_order": 0.51, "charge": -0.58, "hydrogen_bonds_accepted": 1, "angle_from_the_leaving_atom": 75}, {"atoms": "Ti6–Cl10", "group": "Cl", "length_ang": 2.4, "bond_order": 0.6, "charge": -0.6, "hydrogen_bonds_accepted": 0, "angle_from_the_leaving_atom": 81}, {"atoms": "Ti6–O12", "group": "O", "length_ang": 1.638, "bond_order": 1.94, "charge": -0.67, "hydrogen_bonds_accepted": 0, "angle_from_the_leaving_atom": 165}]}, "the products' complex"]}, "ways_into_side_wells": [{"from": "intermediate 1", "to": "intermediate 2", "point": "saddle 5", "what": "Between the two ends of its descents, H24 moves from O5 to O13.", "unstable_mode_per_cm": "728i", "that_mode_mostly_changes": ["O5–H24", "O13–H24"], "free_energy_at_25_C_kJ_per_mol": {"ωB97M-V": -7.3, "PBE0-D3(BJ)": 1.2, "r²SCAN-D4": -9.4, "LC-ωPBE-D3(BJ)": -3.6, "ωB97M-V in C-PCM": -16.3}, "energy_without_thermal_terms_by_ωB97M-V_kJ_per_mol": -59.3, "centre": "Ti6", "centre's_charge": 1.49, "centre's_neighbours": [{"atoms": "Ti6–O5", "group": "OH(Ti), which leaves", "length_ang": 2.049, "bond_order": 0.44, "charge": -0.77, "hydrogen_bonds_accepted": 0}, {"atoms": "Ti6–O7", "group": "OH₂", "length_ang": 2.224, "bond_order": 0.27, "charge": -0.73, "hydrogen_bonds_accepted": 0, "angle_from_the_leaving_atom": 85}, {"atoms": "Ti6–F8", "group": "F", "length_ang": 1.823, "bond_order": 0.78, "charge": -0.51, "hydrogen_bonds_accepted": 0, "angle_from_the_leaving_atom": 173}, {"atoms": "Ti6–F9", "group": "F", "length_ang": 1.841, "bond_order": 0.7, "charge": -0.53, "hydrogen_bonds_accepted": 0, "angle_from_the_leaving_atom": 86}, {"atoms": "Ti6–Cl10", "group": "Cl", "length_ang": 2.416, "bond_order": 0.6, "charge": -0.57, "hydrogen_bonds_accepted": 0, "angle_from_the_leaving_atom": 87}, {"atoms": "Ti6–O12", "group": "OH", "length_ang": 1.807, "bond_order": 1.07, "charge": -0.72, "hydrogen_bonds_accepted": 0, "angle_from_the_leaving_atom": 91}], "other_changing_bonds": [{"atoms": "O5–H24", "length_ang": 1.207, "bond_order": 0.41}, {"atoms": "O13–H24", "length_ang": 1.209, "bond_order": 0.41}]}], "net_reaction": {"about": "That bond's reaction with the neutral reagent, between separate molecules in the continuum with no explicit water, each at 1 mol/L but for water, which is pure. Against eight measured equilibria, ωB97M-V's net reactions are 28 kJ/mol (109%) too favourable for the four in which HF replaces a borate's OH, and 6 (47%) off on average for the rest.", "smiles": "Cl + [OH][Ti]([OH])([OH])[O][Ti]([OH])([F])[F] >> [OH][Ti]([F])([F])[Cl] + [OH][Ti]([OH])([OH])[OH]", "free_energy_at_25_C_kJ_per_mol": {"ωB97M-V": -0.9, "PBE0-D3(BJ)": -2.9, "r²SCAN-D4": -2.7, "LC-ωPBE-D3(BJ)": 2.6, "CCSD(T)": 4.3, "ωB97M-V in C-PCM": 2.3}, "energy_without_thermal_terms_by_ωB97M-V_kJ_per_mol": 14.8}, "other_saddles_or_held_points": {"about": "These are the structures' own B3LYP-D4 energies, with no thermal terms, above the reactants' complex. None is on the paths above.", "list": [{"between": ["intermediate 2", "a side reaction's product"], "is_a_saddle": true, "energy_kJ_per_mol": 44.1, "changing_bonds_ang": ["Ti–F 3.05", "O–H 1.28", "O–H 1.15"]}]}, "starts_in_the_search": 10488, "doubts": ["Some of these results are doubtful; see the notes after them."], "series": ["M(OH)F₂–OM(OH)₃, in which what changes is the element M", "Ti(OH)F₂–OTi(OH)₃ with each etchant"], "structures_ang": {"the separate cluster": ["O -1.329 0.663 -0.876", "Ti 0.437 0.256 -1.045", "O 1.435 1.741 -1.261", "O 0.717 -0.913 -2.389", "O 0.864 -0.545 0.577", "Ti 0.050 -0.851 2.113", "O -1.628 -0.264 1.860", "F 0.044 -2.614 2.494", "F 0.844 0.078 3.441", "H -2.013 0.454 -1.534", "H 1.149 2.666 -1.187", "H 1.280 -0.780 -3.170", "H -1.849 0.110 0.977"], "the reactants' complex": ["O 1.179 -1.856 2.191", "Ti 1.933 -1.511 0.609", "O 0.923 -2.291 -0.720", "O 3.671 -1.990 0.535", "O 1.725 0.302 0.270", "Ti 0.696 1.441 -0.602", "O -0.576 -0.070 -1.297", "F 1.325 3.068 -0.100", "F 1.502 1.424 -2.227", "Cl -1.615 -0.757 2.780", "O -0.968 2.609 -1.468", "O -0.616 1.563 1.050", "O -2.873 -0.502 -0.096", "H 0.257 -1.559 2.431", "H 1.308 -2.804 -1.449", "H 4.181 -2.434 1.233", "H -0.130 -0.954 -1.266", "H -1.472 -0.206 -0.856", "H -1.530 2.169 -2.128", "H -0.744 3.478 -1.841", "H -1.411 2.108 0.926", "H -0.889 0.782 1.606", "H -2.593 -0.690 0.830", "H -3.285 -1.323 -0.409"], "saddle 1": ["O 1.524 2.226 -0.956", "Ti 1.207 0.517 -0.493", "O 2.669 0.162 0.476", "O -0.426 0.490 -1.899", "O -0.066 0.777 0.937", "Ti -2.097 0.696 1.169", "O -2.591 0.732 -0.416", "F -3.563 0.175 2.177", "F -2.119 2.444 1.767", "Cl -0.178 -0.214 3.745", "O 0.626 -1.583 -0.316", "O -1.540 -1.431 1.366", "O 2.147 -0.322 -2.232", "H 0.991 2.790 -1.540", "H 2.980 -0.689 0.827", "H -0.511 -0.306 -2.448", "H -1.314 0.601 -1.444", "H -2.273 -2.069 1.408", "H 0.513 -2.090 -1.136", "H -0.203 -1.695 0.207", "H 0.273 0.545 1.844", "H -1.089 -1.450 2.251", "H 1.922 0.059 -3.097", "H 3.117 -0.365 -2.196"], "intermediate 1": ["O -1.487 -3.003 0.164", "Ti -1.231 -0.849 0.294", "O -1.364 -0.682 -1.592", "O -2.741 -0.591 0.884", "O -0.376 0.956 0.564", "Ti 0.986 2.227 -0.269", "O -0.378 -1.390 2.276", "F 2.164 0.759 -0.356", "F -0.348 3.485 -0.301", "Cl 2.346 3.463 -1.755", "O 1.036 -1.626 -0.162", "O 1.686 2.828 1.293", "O 0.138 1.408 -2.117", "H -2.000 -3.417 0.878", "H -2.240 -0.567 -1.990", "H -0.434 0.589 -2.002", "H 0.592 -1.427 2.306", "H -0.646 -0.815 3.011", "H 1.094 -2.088 -1.012", "H 1.569 -0.806 -0.276", "H 2.450 2.416 1.728", "H -0.884 1.461 1.221", "H 0.756 1.220 -2.839", "H -0.691 -3.551 0.054"], "saddle 2": ["O -0.718 -0.923 -1.415", "Ti -0.502 1.237 -1.055", "O 0.381 0.956 -3.100", "O -2.159 1.425 -1.761", "O -0.849 1.003 0.731", "Ti 0.226 -1.378 2.379", "O 1.787 -0.562 1.697", "F 0.151 -0.088 3.675", "F 0.126 -2.238 0.712", "Cl -2.174 -1.370 2.350", "O 0.064 2.967 -1.137", "O 0.697 -2.799 3.369", "O 1.476 0.561 -0.635", "H -0.402 -1.474 -0.658", "H 0.071 0.163 -3.568", "H -2.851 0.775 -1.958", "H 0.938 -2.748 4.309", "H 2.212 0.083 2.286", "H -1.623 -1.220 -1.603", "H -1.617 0.485 1.038", "H 0.227 1.699 -3.706", "H 0.948 3.277 -0.882", "H 1.960 0.070 -1.317", "H 1.631 0.100 0.249"], "the products' complex": ["O 0.945 -1.701 2.341", "Ti 1.210 -0.847 0.766", "O -0.891 -1.085 0.439", "O 0.981 0.951 1.224", "O 1.089 -0.245 -1.279", "Ti -1.986 1.998 -1.298", "O -1.115 2.387 0.598", "F -2.463 2.518 -3.008", "F -0.142 2.011 -1.764", "Cl -3.822 3.180 -0.346", "O 1.174 -2.777 -0.327", "O -2.363 0.385 -1.180", "O 3.022 -0.909 0.668", "H 0.295 -2.381 2.579", "H -1.439 -1.221 1.227", "H -0.319 1.827 0.863", "H 1.749 1.541 1.149", "H -1.702 2.443 1.367", "H 0.351 -3.285 -0.237", "H 1.893 -3.386 -0.093", "H -1.431 -0.532 -0.201", "H 0.630 0.611 -1.485", "H 0.785 -0.901 -1.925", "H 3.551 -0.582 -0.077"], "saddle 3": ["O -1.962 0.225 -1.261", "Ti 0.614 -0.994 0.569", "O -0.493 -2.024 -0.516", "O 0.827 -1.994 2.091", "O -0.599 0.221 0.992", "Ti -1.932 1.483 0.583", "O 1.153 0.074 -1.316", "F -1.804 2.461 2.109", "F -3.416 0.600 1.124", "Cl 0.468 2.845 -0.240", "O 2.061 0.498 1.222", "O -2.651 2.738 -0.535", "O 2.418 -2.024 -0.137", "H -2.794 0.165 -1.754", "H -0.144 -2.717 -1.099", "H 0.640 -1.627 2.970", "H 0.982 1.042 -1.192", "H 0.572 -0.197 -2.046", "H 2.982 0.397 0.929", "H -1.607 -0.689 -1.150", "H -2.261 3.076 -1.356", "H 1.773 1.395 0.932", "H 2.616 -2.016 -1.088", "H 2.556 -2.935 0.169"], "intermediate 2": ["O 0.541 1.625 -0.650", "Ti 1.668 -0.024 0.110", "O 0.566 0.588 1.916", "O 2.706 -0.070 -1.385", "O 0.227 -1.056 -0.352", "Ti -1.504 -1.210 -0.816", "O -1.783 0.628 -1.245", "F -1.853 -2.959 -0.300", "F -1.233 -1.693 -2.571", "Cl -2.264 -0.582 1.527", "O 2.643 -1.148 1.154", "O -3.714 -1.347 -1.263", "O 2.827 1.714 0.810", "H 0.502 2.437 -0.122", "H 0.929 0.260 2.755", "H 2.502 0.394 -2.212", "H -0.409 1.366 -0.884", "H -2.539 1.130 -0.905", "H 2.513 -1.389 2.084", "H -0.371 0.263 1.884", "H -4.237 -0.530 -1.225", "H -4.204 -1.998 -0.734", "H 3.786 1.625 0.686", "H 2.702 1.974 1.738"], "saddle 4": ["O 0.255 0.291 -1.921", "Ti 0.873 0.628 0.044", "O 0.949 -1.495 0.286", "O 1.480 2.370 -0.157", "O -0.673 0.823 0.597", "Ti -2.767 -1.012 0.096", "O -3.293 1.062 0.269", "F -1.478 -2.404 0.039", "F -2.181 -0.441 -1.643", "Cl -2.772 -1.062 2.496", "O 3.006 -0.063 -1.007", "O -4.210 -1.710 -0.240", "O 2.023 0.462 1.844", "H 0.781 -0.289 -2.496", "H 1.594 -1.980 -0.253", "H 2.399 2.522 -0.429", "H -3.890 1.324 0.989", "H -2.409 1.448 0.477", "H -0.692 -0.029 -1.940", "H 3.732 -0.070 -0.363", "H 0.068 -1.941 0.176", "H 3.296 0.550 -1.701", "H 2.122 1.269 2.376", "H 1.787 -0.251 2.460"], "saddle 5": ["O 0.879 -2.160 1.989", "Ti 1.144 -0.904 0.730", "O 2.181 0.471 1.394", "O 1.970 -1.665 -0.723", "O -0.379 -0.100 0.160", "Ti -1.536 1.264 1.160", "O 0.332 2.458 1.325", "F -2.390 2.607 2.049", "F -0.838 0.536 2.701", "Cl -1.704 2.467 -0.929", "O 0.907 -1.333 -3.228", "O -2.996 0.227 0.917", "O -1.281 -0.630 -2.017", "H 0.076 -2.336 2.506", "H 2.734 0.383 2.188", "H 2.467 -2.498 -0.660", "H 1.131 1.877 1.406", "H 0.501 3.039 0.566", "H -1.639 0.211 -2.353", "H 1.353 -0.615 -3.703", "H -3.012 -0.610 0.424", "H 1.408 -1.440 -2.383", "H -0.480 -0.865 -2.595", "H -0.827 -0.383 -0.924"]}, "notes_on_the_results": {"doubts": ["For saddle 1: the surface is so flat that the vibrations don't confirm it as a saddle."]}, "run_times": ["search by a learned potential (OrbMol-v2) plus a model of solvation (24 atoms): 643 s on 32 vCPUs (AMD EPYC).", "convergence of saddles, with the descents to their ends, by B3LYP-D4 in C-PCM water, in PySCF, 9 runs (24 atoms): 710 to 2,037 s each on 16 vCPUs (AMD EPYC, Intel Xeon).", "relaxation of the lowest candidates by B3LYP-D4 in C-PCM water, in PySCF, 8 runs (24 atoms): 227 to 874 s each on 16 vCPUs (AMD EPYC, Intel Xeon).", "search by a learned potential (OrbMol-v2) plus a model of solvation, 6 runs (11 to 24 atoms): 124 to 1,112 s each on 16 vCPUs (AMD EPYC, Intel Xeon).", "vibrations by B3LYP-D4 in C-PCM water, in PySCF, 10 runs (24 atoms): 476 to 904 s each on 32 vCPUs (AMD EPYC, Intel Xeon).", "def2-TZVPD single points in PySCF, in four functionals in SMD water, and in ωB97M-V also in C-PCM and a vacuum, 16 runs (24 atoms): 856 to 1,174 s each on 8 vCPUs (AMD EPYC, Intel Xeon).", "relaxation of the lowest candidates by B3LYP-D4 in C-PCM water, in PySCF (13 atoms): 466 s on 8 vCPUs (AMD EPYC).", "vibrations by B3LYP-D4 in C-PCM water, in PySCF (13 atoms): 248 s on 16 vCPUs (AMD EPYC).", "relaxation of the lowest candidates by B3LYP-D4 in C-PCM water, in PySCF, 4 runs (2 to 11 atoms): 16 to 324 s each on 4 vCPUs (AMD EPYC).", "vibrations by B3LYP-D4 in C-PCM water, in PySCF, 4 runs (2 to 11 atoms): 7 to 170 s each on 4 vCPUs (AMD EPYC).", "search by a learned potential (OrbMol-v2) plus a model of solvation, 3 runs (2 to 9 atoms): 9 to 205 s each on 4 vCPUs (AMD EPYC, Intel Xeon).", "def2-TZVPD single points in PySCF, in four functionals in SMD water, and in ωB97M-V also in C-PCM and a vacuum, 5 runs (2 to 13 atoms): 9 to 519 s each on 4 vCPUs (AMD EPYC)."]}